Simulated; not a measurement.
{"formula": "Tl2HgBr2", "space_group": "P2_1/m", "property": "electric field gradients and quadrupole couplings", "method": {"name": "r²SCAN+rVV10", "program": "dft", "known_error": "These runs use's own PAW data, which differ from the ground state's."}, "notes": ["The gradients are for atoms at rest. Vzz is the tensor's principal value of largest size. A coupling is the size of eQVzz/h, for the isotope's tabulated quadrupole moment Q (Stone, IAEA, INDC(NDS)-0833, 2021). A site's number counts its element's sites in the structure's order.", "Spin–orbit coupling is left out, which can move the gradients at and beside Tl and Hg. In our tests it moved some heavy elements' by next to nothing, and Bi's in Bi₂Se₃ by over half.", "We haven't compared a gradient at Tl1, Tl2 and Hg with measurement, so the known error doesn't cover it.", "The remaining notes are on the crystal's structure and ground state.", "Without spin–orbit coupling, the gap in r²SCAN+rVV10 of a halide of Tl or Pb is typically about 10% too narrow.", "With spin–orbit coupling a gap in r²SCAN+rVV10 is usually too narrow, so it needn't be nearer the real one than the gap without."], "caution": "The crystal's structure or ground state is in some doubt; see the notes after the results.", "structure": {"cell": {"a": 6.245, "b": 4.746, "c": 11.346, "beta": 97.36}, "sites": [["Tl", "2e", 0.0731, 0.25, 0.1709], ["Tl", "2e", 0.3273, 0.25, 0.5552], ["Hg", "2e", 0.6318, 0.25, 0.9508], ["Br", "2e", 0.5987, 0.25, 0.2613], ["Br", "2e", 0.8789, 0.25, 0.6479]], "relaxed_in": "r²SCAN+rVV10", "starting_structure": "a calculated one from the Alexandria database"}, "values": {"sites": {"Tl1": {"Vzz_1e21_V_per_m2": -2.71, "asymmetry": 0.08}, "Tl2": {"Vzz_1e21_V_per_m2": 3.79, "asymmetry": 0.39}, "Hg": {"Vzz_1e21_V_per_m2": 2.93, "asymmetry": 0.23, "Vzz_axis": "at 70° to its shortest bond (to Hg)", "isotope": "201Hg", "quadrupole_coupling_size_MHz": 27.4, "highest_NQR_line_MHz": 13.8}, "Br1": {"Vzz_1e21_V_per_m2": 1.08, "asymmetry": 0.05, "isotope": "79Br", "quadrupole_coupling_size_MHz": 8.08, "highest_NQR_line_MHz": 4.04}, "Br2": {"Vzz_1e21_V_per_m2": -4.37, "asymmetry": 0.4, "isotope": "79Br", "quadrupole_coupling_size_MHz": 32.6, "highest_NQR_line_MHz": 16.7}}}, "ground_state": {"method": "r²SCAN+rVV10", "program": "dft", "energy_above_hull_meV_per_atom": 86, "magnetic_order": "none"}, "notes_on_the_results": {"notes": ["The remaining notes are on the crystal's structure and ground state.", "The crystal's relaxation moved far from the starting structure.", "The crystal's strongest bonds, judged by their lengths, formed layers before its relaxation, and now form a three-dimensional network."]}, "run_times": {"this_property": ["r²SCAN+rVV10 single point with electric field gradients (10 atoms, 120 k-points): 25 s on 4 vCPUs (Intel Xeon)."]}}